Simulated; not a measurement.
{"formula": "Ag3PuF8", "space_group": "C2/m", "property": "plasma frequency and Fermi velocity", "method": {"name": "r²SCAN+U (U = 1 eV on Pu)", "program": "The DFT code and BoltzTraP2 26.3.1", "known_error": "In our tests on 28 metals, its plasma frequencies missed the measured ones by 13% in the median and were mostly too high, most of all in the magnets Fe and FeSn, at 1.7 and 2.6 times the measured."}, "notes": ["BoltzTraP2 interpolated the bands from 865 irreducible k-points. The sums over the Fermi surface are at 300 K, without spin–orbit coupling. The plasma frequency is Drude's, unscreened. All electrons are taken to have one mean free path λ, which isn't calculated. Correlations that make electrons heavier are left out.", "In reality an actinide's 5f bands are much changed by spin–orbit coupling and by correlation, which are left out, so these figures are only a rough guide wherever those bands reach the Fermi level.", "These figures depend on the U, and this method can leave a real Mott insulator metallic.", "These are the figures of the magnetic order that is given, and can change much with that order.", "The remaining notes are on the crystal's structure and ground state.", "An order of f orbitals can distort a crystal far more here than it really does.", "r²SCAN+U can choose the wrong magnetic order, or give one to a crystal that really has none."], "caution": "The crystal's structure or ground state is in some doubt; see the notes after the results.", "values": {"plasma_frequency_eV": 0.42, "rms_fermi_velocity_1e5_m_per_s": 0.51, "resistivity_times_mean_free_path_1e-16_ohm_m2": 153, "lowest_plasma_frequency_eV": 0.24, "highest_plasma_frequency_eV": 0.59, "resistivity_times_mean_free_path_along_best_axis_1e-16_ohm_m2": 79.5, "resistivity_times_mean_free_path_along_worst_axis_1e-16_ohm_m2": 383, "spin_polarisation_of_current_percent": 100}, "structure": {"cell": {"a": 7.835, "b": 7.807, "c": 6.734, "beta": 123.16}, "sites": [["Ag", "2a", 0, 0, 0], ["Ag", "4h", 0, 0.2434, 0.5], ["Pu", "2b", 0, 0.5, 0], ["F", "4i", 0.1342, 0, 0.7874], ["F", "4i", 0.3967, 0, 0.2482], ["F", "8j", 0.125, 0.2658, 0.2281]], "relaxed_in": "r²SCAN+U (U = 1 eV on Pu)", "starting_structure": "a guess, made by putting other elements into another crystal's structure, and relaxing or resizing it with learned potentials"}, "ground_state": {"method": "r²SCAN+U", "program": "dft", "energy_above_hull_meV_per_atom": 20, "magnetic_order": "ferrimagnetic"}, "notes_on_the_results": {"notes": ["The plasma frequency is 0.59 eV along b, 0.34 at 20° from c and 0.24 at 20° from the normal to the bc plane, with a root mean square of 0.42.", "The resistivity times λ is 79.5 × 10⁻¹⁶ Ω m² along b, 228 at 18° from c and 383 at 18° from the normal to the bc plane, with a harmonic mean of 153.", "The mean plasma frequency is 0.42 eV for the majority spin and 0.01 eV for the minority spin, which add in squares. In these sums the two spins have 0.38 and 0.00 states per eV and atom. With one relaxation time, the current's spin polarisation is 100%, in favour of the majority spin.", "The remaining notes are on the crystal's structure and ground state.", "The crystal's relaxation began in space group I4/mmm with 12 atoms in the primitive cell, and didn't keep that symmetry.", "The ground state's moments on plutonium are the spins alone, without the orbital moments that spin–orbit coupling brings. The real moments on plutonium, and their order, may be quite different, or they may vanish.", "The ground state's Fermi level lies about 0.2 eV below a gap of about 1.3 eV, with 1 hole between them for every 12 atoms.", "The crystal comes out as a metal with its U, which suits insulators: a U favours moments, and an order of charges or orbitals that would open a gap can be missed."]}, "run_times": {"this_property": ["r²SCAN+U single point with band energies, 6 runs (12 atoms, 600 k-points, spin-polarised): from 70 s (bands at 361 k-points) to 3.3 min (bands at 433 k-points) on 16 vCPUs, summing to 14 min.", "BoltzTraP2, band interpolation and Boltzmann transport, 3 runs (12 atoms, 11 bands): from 4 s (125 irreducible k-points) to 7 s (865 irreducible k-points) on 4 vCPUs, summing to 16 s.", "Together these used 3.8 vCPU-hours."]}}